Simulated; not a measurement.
{"formula": "PtSi", "space_group": "R-3m", "property": "Bader charges", "method": {"name": "r²SCAN, with Bader's analysis of the density", "program": "our DFT code", "known_error": "In our tests on over 100 crystals, our DFT code's and VASP's mean charges of an element differed by 0.01 e in the median, and by about 0.3 e at most, in perchlorates, where our DFT code's match a calculation with all the electrons."}, "notes": ["A Bader charge is not an oxidation state: in a salt it's usually smaller, and in an alloy it also counts how the atoms share the space.", "Our own script averages the atoms' charges, and gives any maximum of the density on a bond between two like atoms of a non-metal or metalloid to those atoms.", "Electrons between the atoms, as in an electride, count as an atom's unless the density has a maximum there.", "The values leave out spin–orbit coupling."], "structure": {"cell": {"a": 3.879, "c": 14.887}, "sites": [["Pt", "6c", 0, 0, 0.2255], ["Si", "6c", 0, 0, 0.3875]], "relaxed_in": "r²SCAN", "starting_structure": "a calculated one from the Alexandria database"}, "values": {"mean_charges_e": {"Pt": -1.66, "Si": 1.66}, "mean_basin_volumes_Å3": {"Pt": 23.0, "Si": 9.3}}, "ground_state": {"method": "r²SCAN", "program": "our DFT code", "energy_above_hull_meV_per_atom": 61, "magnetic_order": "none"}, "notes_on_the_results": {"notes": ["The remaining notes are on the crystal's structure and ground state.", "The crystal's relaxation began in space group C2/m with 4 atoms in the primitive cell, and ended within 0.03 Å of the higher symmetry of space group R-3m.", "The crystal lies 61 meV per atom above another structure of this formula, a measured one (COD 2106969) in space group Pnma."]}, "run_times": {"this_property": ["Our DFT code, r²SCAN single point with Bader charges (4 atoms, 3,468 k-points): 10 s on 16 vCPUs (AMD EPYC)."]}}